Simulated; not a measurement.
{"property": "binding energies and charge levels of a defect pair", "host": "crystalline InGaZnO₄, with Ga and Zn ordered in rows", "formula": "InGaZnO4", "space_group": "P2/m", "defect": "Hf on a site of In next to a vacancy of O", "symbol": "Hf_In–v_O", "method": "The defects' values and the gaps are calculated by DFT, and not measured. The main ones are the hybrid HSE06's, with PBE0's and r²SCAN's beside them where those were obtained. The program is the DFT code, a plane-wave PAW code, at 420 eV, with one mean-value k-point in each supercell. In every functional the cell is held at r²SCAN's lattice, and the host's sites and the distances between them are r²SCAN's. At each charge r²SCAN relaxed many starts in the small cell (sites, bonds made or broken, spins and random moves), and the best of those in the main cell. HSE06 then relaxed the best few at the charges that might be stable, with further starts where a carrier might settle on one atom. PBE0, whose gap is wider, relaxed HSE06's lowest states again. Charged cells have Kumagai and Oba's correction (Phys. Rev. B 89, 195205), by our own code, with the static permittivity. Band edges are the perfect crystal's in the same functional, a hybrid's from a coarse mesh plus r²SCAN's change to a fine one, and they aren't shifted to the measured gap. As a check of the size, r²SCAN's lowest structures were relaxed again in the large cell. There is no spin–orbit coupling, dispersion term or vibrational energy. Each run's spin is collinear and fixed. Open shells with no net spin were tried only on dangling bonds in a covalent crystal, or where some moments had turned over by themselves. Holes on separate anions were mostly tried only with parallel spins, so their net spin is undecided.", "known_error": "Against 60 measured levels of pairs, most of them in Si and none a deep one in an oxide, this method's HSE06 missed by 0.09 eV on average and by at most 0.42, so close levels or spins may be in the wrong order, and 14 of the 60 came out metastable or at or beyond a band's edge. Against 18 measured binding energies HSE06 missed by 0.21 eV on average and by at most 0.74, nearly always binding too strongly. Other functionals' values weren't checked against measurements. Levels in wide-gap oxides and nitrides are probably less sure, since they move with the share of exact exchange. The large cell moved about 95% of r²SCAN's levels and bindings by 0.09 eV or less, though it tends to move a layered host's further. Searching 61 defects again, with three times the random moves, found a lower state in HSE06 for 5 of them, by 0.2 to 0.5 eV, and at 7 of 183 stable charges.", "definitions": "The two parts are nearest neighbours of their kinds of site, and an interstitial lies beside its partner or on an atom beside it. A binding energy is the separate parts' energy less the pair's, so it's positive where they attract. At a fixed charge the parts share it in the cheapest way that their counted states allow, which may leave a hole (h⁺) or an electron (e⁻) to the crystal. At a given Fermi level each has its own stable charge, and electrons come and go at that level. A neutral defect is the lowest of its neutral state and its charged ones with their carriers given to the crystal, at the band's edge or self-trapped. Each charge has the lowest sites, shape and spin that were found for it, so a level may join states on unlike sites. Levels are thermodynamic. Stable charges, structures and unlabelled values are HSE06's. A level at or just beyond an edge is of a localised state, and may lie inside the real gap, above all where HSE06's is too narrow. Another functional's values are for the same charges, from its own valence band, and may lie outside its own gap. They're left out where no such state was obtained in it, or its lowest isn't counted. A state isn't counted if a carrier has over 30% of its weight spread on the far half of the atoms, so shallow, hydrogen-like levels are missing, and such a donor or acceptor shows as charged across the gap. Nor is one in which the host breaks down at an extreme charge, by joining its anions with more holes than the parts bring or by further atoms leaving their sites, though most that have a milder charge's shape do count, as do most pairs with v_O at +2. Such states weren't searched in full. A state's energy is its cell's less the perfect cell's, with its electrons exchanged at the valence band's top and no reservoir for its atoms. Its nearest atoms are in Å from its middle. An atom's moment is the spin in its share of the cell, which can be a neighbour's dangling bond's. A small v is a vacancy.", "notes_with_values_in_HSE06_unless_they_name_another_method": [], "band_gap_eV": {"HSE06": 2.98, "PBE0": 3.68, "r2SCAN": 1.78}, "binding_energies": {"at_fixed_charge": [{"reaction": "Hf_In(+1) + v_O(+2) → Hf_In–v_O(+3)", "binding_eV": {"HSE06": -0.44, "PBE0": -0.44, "r2SCAN": -0.46, "r2SCAN_in_the_large_cell": -0.53}}, {"reaction": "Hf_In(+1) + v_O(0) → Hf_In–v_O(+1)", "binding_eV": {"HSE06": -0.33, "PBE0": -0.34, "r2SCAN": -0.39, "r2SCAN_in_the_large_cell": -0.42}}], "by_fermi_level_in_HSE06": [{"fermi_level": "the valence band's top", "reaction": "Hf_In(+1) + v_O(+2) → Hf_In–v_O(+3)", "binding_eV": {"HSE06": -0.44}}, {"fermi_level": "mid-gap", "reaction": "Hf_In(+1) + v_O(+2) → Hf_In–v_O(+3)", "binding_eV": {"HSE06": -0.44}}, {"fermi_level": "the conduction band's bottom", "reaction": "Hf_In(+1) + v_O(0) → Hf_In–v_O(+1)", "binding_eV": {"HSE06": -0.33}}], "between_neutral_defects_in_HSE06": {"binding_eV": {"HSE06": -0.33}, "with_their_carriers_in_the_crystal": ["Hf_In–v_O(+1)", "Hf_In(+1)"]}}, "stable_charges_in_HSE06": [3, 1], "charge_transition_levels": [{"transition": "(+3/+1)", "above_valence_band_eV": {"HSE06": 2.47, "PBE0": 2.86, "r2SCAN": 1.46, "r2SCAN_in_the_large_cell": 1.4}, "below_conduction_band_in_HSE06_eV": 0.51}], "levels_of_metastable_charges_between": [{"transition": "(+3/+2)", "above_valence_band_eV": {"HSE06": 2.69, "r2SCAN": 1.65}, "below_conduction_band_in_HSE06_eV": 0.29}, {"transition": "(+2/+1)", "above_valence_band_eV": {"HSE06": 2.25, "r2SCAN": 1.26}, "below_conduction_band_in_HSE06_eV": 0.73}], "parts_alone": {"Hf_In": {"stable_charges_in_HSE06": [1], "charge_transition_levels": []}, "v_O": {"stable_charges_in_HSE06": [2, 0], "charge_transition_levels": [{"transition": "(+2/0)", "above_valence_band_eV": {"HSE06": 2.53, "PBE0": 2.91, "r2SCAN": 1.49, "r2SCAN_in_the_large_cell": 1.46}, "below_conduction_band_in_HSE06_eV": 0.46}], "levels_of_metastable_charges_between": [{"transition": "(+2/+1)", "above_valence_band_eV": {"HSE06": 2.71, "PBE0": 3.1, "r2SCAN": 1.68, "r2SCAN_in_the_large_cell": 1.62}, "below_conduction_band_in_HSE06_eV": 0.27}, {"transition": "(+1/0)", "above_valence_band_eV": {"HSE06": 2.34, "PBE0": 2.72, "r2SCAN": 1.31, "r2SCAN_in_the_large_cell": 1.3}, "below_conduction_band_in_HSE06_eV": 0.64}]}}, "states": [{"method": "HSE06", "charge": 3, "stable_for_fermi_levels_eV": [0.0, 2.47], "net_spin_μB": 0, "structure": "One Hf lies 0.58 Å from a 6-fold site of In, with 6 O at 2.02 to 2.21 Å. A 4-fold site of O is empty, 2.75 Å from the Hf.", "energy_eV": {"HSE06": -9563.41}, "of_which_Kumagai_Oba_correction_eV": 1.198, "nearest_atoms": ["Hf -0.95 -0.55 -0.82", "O -2.60 -1.51 -1.48", "O 0.97 -1.22 -1.19", "O -0.56 1.45 -1.20", "O -2.30 0.41 0.50", "O -0.79 -2.21 0.51", "O -0.86 -0.49 -3.04", "Ga 0.95 0.54 3.11", "In 2.76 -0.46 -0.44", "In 0.99 2.65 -0.48", "O -0.58 -0.34 2.77", "O 0.92 2.34 2.77", "O 2.50 -0.39 2.78", "O 2.57 1.49 -1.36"], "next_state_found": {"method": "HSE06", "higher_by_eV": {"HSE06": 0.2}, "net_spin_μB": 0, "structure": "One Hf lies 0.52 Å from a 6-fold site of In, with 6 O at 1.99 to 2.24 Å. A 4-fold site of O is empty, 2.61 Å from the Hf."}}, {"method": "HSE06", "charge": 2, "stable_for_fermi_levels_eV": null, "net_spin_μB": 1, "structure": "One Hf lies 0.57 Å from a 6-fold site of In, with 6 O at 2.03 to 2.22 Å. A 4-fold site of O is empty, 2.71 Å from the Hf. Its largest moments, in μB, are 0.19 on In and 0.17 on In.", "energy_eV": {"HSE06": -9560.72}, "of_which_Kumagai_Oba_correction_eV": 0.569}, {"method": "HSE06", "charge": 1, "stable_for_fermi_levels_eV": [2.47, 2.98], "net_spin_μB": 0, "structure": "One Hf lies 0.48 Å from a 6-fold site of In, with 6 O at 2.00 to 2.28 Å. A 4-fold site of O is empty, 2.52 Å from the Hf.", "energy_eV": {"HSE06": -9558.466}, "of_which_Kumagai_Oba_correction_eV": 0.173, "nearest_atoms": ["Hf 0.88 -0.51 -0.74", "Zn -0.88 0.55 2.23", "O 2.57 -1.42 -1.31", "In -2.49 -0.38 -0.12", "O 0.77 1.48 -1.22", "In -0.90 2.39 -0.15", "O -0.92 -1.38 -1.32", "O 0.79 -2.19 0.61", "O 2.33 0.44 0.72", "O 0.75 -0.49 -3.01", "O -2.54 1.47 -1.39", "O -2.54 -0.44 2.94", "O 0.74 -0.34 3.02", "O -0.80 2.40 3.06"], "next_state_found": {"method": "HSE06", "higher_by_eV": {"HSE06": 0.09}, "net_spin_μB": 0, "structure": "One Hf lies 0.32 Å from a 6-fold site of In, with 6 O at 2.07 to 2.27 Å. A 4-fold site of O is empty, 2.15 Å from the Hf. Of the host's other atoms, these have drawn together: In–Zn from 3.57 to 3.00 Å."}}], "search": {"charges_tried": [-1, 0, 1, 2, 3], "r2SCAN_relaxations_in_the_small_cell": 263, "r2SCAN_relaxations_in_the_main_cell": 27, "HSE06_relaxations": 13}, "host_crystal": {"lattice": "relaxed in r²SCAN", "primitive_cell_Å": ["6.6339 0.0247 0.0277", "-1.6478 2.8541 0.0000", "1.6985 0.9806 8.6079"], "atoms_Å": ["Ga 1.6543 2.8578 0.0470", "In 1.6927 2.8800 5.5759", "Ga 0.0327 1.9216 2.4968", "O 1.6350 2.8467 2.2002", "O 0.0520 1.9327 0.3436", "O 6.6606 1.9428 4.4664", "O 5.0066 0.9878 6.7130", "Zn 1.6929 0.9774 8.5639", "In 5.0097 2.8923 5.5897", "Zn 3.3403 1.9285 2.5878", "O 5.0529 2.9173 2.3209", "O 3.2680 1.8868 0.2505", "O 3.3670 1.9440 4.5695", "O 1.6662 0.9620 6.5822"], "static_permittivity_in_r2SCAN_xx_yy_zz": [9.2, 9.1, 17.2], "supercells": {"small": {"atoms": 84, "nearest_image_Å": 9.9}, "main": {"atoms": 168, "nearest_image_Å": 13.2, "matrix": [[-2, -3, 1], [0, 3, -1], [-1, -3, -1]], "k_point": [0.147, 0.187, -0.292]}, "large": {"atoms": 336, "nearest_image_Å": 17.3}}}, "run_times": ["search of many r²SCAN relaxations, four at a time, in the small cell, 10 runs (83 to 84 atoms): 552 to 1,945 s each on 16 vCPUs (AMD EPYC, Intel Xeon).", "r²SCAN relaxation, in the main cell, 30 runs: 84 to 265 s each on 8 vCPUs (AMD EPYC, Intel Xeon).", "HSE06 band edges, in the primitive cell (14 atoms): 20 s on 32 vCPUs (AMD EPYC).", "r²SCAN band edges, in the primitive cell, 2 runs (14 atoms): 8 to 75 s each on 32 vCPUs (AMD EPYC).", "HSE06 relaxation, in the main cell, 14 runs: 7 to 15 s each on one H100.", "r²SCAN relaxation, in the large cell: 64 s on 32 vCPUs (AMD EPYC).", "r²SCAN relaxation, in the large cell, 2 runs: 7 to 8 s each on one H100.", "PBE0 relaxation, in the main cell, 3 runs: 6 to 7 s each on one H100.", "PBE0 band edges, in the primitive cell (14 atoms): 19 s on 32 vCPUs (AMD EPYC)."]}